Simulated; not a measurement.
{"formula": "C4H12CaO10", "space_group": "P-1", "property": "band gap under pressure", "method": {"name": "r²SCAN+rVV10, from cells of slightly less and more volume with the shape and atoms relaxed, at 0 K", "program": "dft", "known_error": "In our tests of r²SCAN on nine mostly stiff crystals without moments, the gap's dE/d ln V was on average 1.0 eV from the measured one and its dE/dP 7 meV per GPa, though a soft crystal's error per GPa can be many times that."}, "notes": ["Its molecules, chains or layers are only weakly bound to one another, so the modulus, and any slope per GPa, is rough.", "The remaining notes are on the crystal's structure and ground state.", "The gap in r²SCAN+rVV10 is typically 20 to 30% too narrow, by our tests."], "values": {"gap_slope_with_pressure_meV_per_GPa": -62.2, "gap_slope_with_log_volume_eV": 2.16, "least_direct_gap_slope_with_log_volume_eV": 2.24, "hydrostatic_bulk_modulus_GPa": 34.7}, "structure": {"cell": {"a": 6.097, "b": 8.205, "c": 10.229, "alpha": 94.67, "beta": 105.09, "gamma": 108.43}, "sites": [["Ca", "2i", 0.1491, 0.3026, 0.2263], ["H", "2i", 0.0217, 0.2542, 0.7937], ["H", "2i", 0.1827, 0.5112, 0.9313], ["H", "2i", 0.1804, 0.9419, 0.045], ["H", "2i", 0.2122, 0.8629, 0.6338], ["H", "2i", 0.2542, 0.7834, 0.0328], ["H", "2i", 0.2306, 0.0195, 0.4097], ["H", "2i", 0.2825, 1.008, 0.7668], ["H", "2i", 0.2636, 0.2613, 0.6283], ["H", "2i", 0.3315, 0.5265, 0.5684], ["H", "2i", 0.3881, 0.1937, 0.0352], ["H", "2i", 0.4726, 0.1715, 0.4435], ["H", "2i", 0.5122, 0.1589, 0.178], ["C", "2i", 0.0778, 0.369, 0.746], ["C", "2i", 0.1222, 0.6522, 0.3856], ["C", "2i", 0.3108, 0.3745, 0.7087], ["C", "2i", 0.488, 0.3566, 0.837], ["O", "2i", 0.1113, 0.8168, 0.004], ["O", "2i", 0.1185, 0.5232, 0.8348], ["O", "2i", 0.1834, 0.5222, 0.4091], ["O", "2i", 0.2168, 0.8818, 0.7303], ["O", "2i", 0.2129, 0.7997, 0.4636], ["O", "2i", 0.2978, 0.1417, 0.4013], ["O", "2i", 0.3272, 0.5137, 0.1003], ["O", "2i", 0.3541, 0.152, 0.1175], ["O", "2i", 0.416, 0.5319, 0.6668], ["O", "2i", 0.4336, 0.2099, 0.8752]], "relaxed_in": "r²SCAN+rVV10", "starting_structure": "a measured one from the Crystallography Open Database"}, "ground_state": {"method": "r²SCAN+rVV10", "program": "dft", "energy_above_hull_meV_per_atom": 71, "band_gap_eV": 4.84, "magnetic_order": "none"}, "notes_on_the_results": {"notes": ["With 2% less and more volume (steps of 0.02 in ln V), and the shape and atoms relaxed, the pressure changes by +0.73 and −0.66 GPa, which is a bulk modulus of 34.7 GPa. Each 1% of volume changes a by 0.45%, b by 0.36% and c by 0.38%, and the angles too.", "The r²SCAN+rVV10 gap changes by −44 meV when squeezed and by +42 meV when stretched, so dE/d ln V is 2.16 eV and dE/dP is −62.2 meV per GPa.", "The least direct gap changes by −46 meV when squeezed and by +44 meV when stretched, so its dE/d ln V is 2.24 eV and its dE/dP is −64.4 meV per GPa.", "The remaining notes are on the crystal's structure and ground state.", "Its volume ends 5% smaller than in the measured structure from which it began. The calculation leaves out thermal and zero-point expansion."]}, "run_times": {"this_property": ["r²SCAN+rVV10 relaxation in a fixed cell, 9 runs (54 atoms, 90 k-points): from 25 s (1 step) to 78 s (9 steps) on 16 vCPUs (AMD EPYC), summing to 8.3 min.", "r²SCAN+rVV10 single point with band energies, 3 runs (54 atoms, 24 k-points): from 14 s (bands at 42 k-points) to 24 s (bands at 78 k-points) on 16 vCPUs (AMD EPYC), summing to 53 s.", "Together these used 2.4 vCPU-hours."]}}